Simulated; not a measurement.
{"formula": "As2Se3", "space_group": "C2/m", "property": "band gap's change with temperature", "method": {"name": "the non-adiabatic theory of Allen, Heine and Cardona, with r²SCAN's electrons and harmonic phonons from displaced atoms in a supercell", "program": "VASP 6.6.1, with our DFT code for the Born charges and the electronic permittivity; UPET 0.3.1 for the learned potentials; phonopy 4.13.0 to test the phonons; and our own scripts for the force constants, the longest polar waves and Fröhlich's estimate", "known_error": "In our tests on tetrahedral group IV, III–V and II–VI semiconductors, 12 slopes near 300 K were typically 12% off measurement, mostly too gentle, and 15 zero-point shifts 40% off (most against the values in Miglio et al., arXiv:2011.12765), mostly too large in size, but other crystals may err far more: in LiH the method missed nearly all of the gap's measured fall from 0 to 300 K."}, "notes": ["The phonons were calculated in one supercell, of 80 atoms and with one wave vector for its electrons, and interpolated to a mesh of 20×20×8, with a correction for longer polar waves.", "Each shift, and each change of the cell, is from the static crystal, whose atoms are at rest. A band edge's shift is positive upward in energy. The edges' wave vectors are the ground state's, and a real or warm crystal may order its valleys otherwise. Excitons, spin–orbit coupling and the phonons' anharmonicity are left out.", "The vibrations are calculated without rVV10, in the cell that was relaxed with it.", "Fröhlich's binding, αħω, is what the field of the polar phonons alone would give a carrier at its band edge, and is only for comparison. Its mass is the square of the mean of √m over directions and over the edge's bands, a polar phonon's energy from the edge.", "A band edge's k is in the reciprocal vectors of the cell that is given.", "The remaining notes are on the crystal's structure and ground state.", "The measured crystal that matches it was made under high pressure, and may be only metastable at normal pressure.", "A real form can lie above another if it is made at high pressure or temperature. DFT can also misrank two forms, as r²SCAN puts rutile above anatase, and hcp Co above bcc."], "caution": "Some of these results are doubtful; see the notes after them.", "structure": {"cell": {"a": 13.679, "b": 3.734, "c": 9.503, "beta": 94.74}, "sites": [["As", "4i", 0.1154, 0, 0.4328], ["As", "4i", 0.2955, 0, 0.8623], ["Se", "4i", 0.1309, 0, 0.9661], ["Se", "4i", 0.2728, 0, 0.3346], ["Se", "4i", 0.4665, 0, 0.7111]], "relaxed_in": "r²SCAN+rVV10", "starting_structure": "a measured one from the Crystallography Open Database"}, "values": {"slope_at_300_K_meV_per_K": null, "zero_point_shift_meV": null, "shift_at_300_K_meV": null}, "ground_state": {"method": "r²SCAN+rVV10", "program": "our DFT code", "energy_above_hull_meV_per_atom": 14, "band_gap_eV": 0.77, "magnetic_order": "none"}, "notes_on_the_results": {"notes": ["No value is given.", "In r²SCAN a phonon branch is imaginary or nearly so between the wave vectors that were calculated.", "Either the crystal is close to a distortion or the interpolation fails, and harmonic averages can't be trusted.", "The run's numbers follow all the same, and may be far off.", "At a fixed lattice, zero-point motion moves the valence edge (at a point near k = (0.92, 0.18, 0)) by +24 meV and the conduction edge (at the zone-boundary point k = (1, 0, −0.5)) by −30, and so the gap by −55.", "At 300 K these are +73, −79 and −153 meV.", "For comparison, the long-range field of polar phonons alone would bind a hole by 13 meV (α = 0.68, with ⟨√m⟩² = 0.38 electron masses), and an electron by 10 meV (α = 0.56, with ⟨√m⟩² = 0.26 electron masses).", "That is Fröhlich's αħω, with ε∞ = 17.5, ε₀ = 62.6 and a mean polar phonon of 19 meV.", "The phonons' mean energy is 16 meV.", "The atoms' root mean square displacements along one axis at 0 and 300 K are, in pm: As 4.9 and 14.4; Se 4.8 and 13.9.", "The thermal expansion is left out, since in the learned potential PET-OMAD, which relaxes the structure in place of DFT, some modes change so steeply with strain that the approximation fails by 300 K, as it does near a soft mode or in a very anharmonic crystal.", "Taken at face value it gives a mean linear coefficient of −6.9 × 10⁻⁶/K.", "Without the expansion there are no totals.", "At a fixed lattice, the gap changes by −0.415 meV/K near 300 K.", "None of these shifts is settled.", "Halving that mesh moves the shifts at 0 and 300 K by 12 and 6 meV, and the slope by 0.07 meV/K.", "Another valley lies close to the valence edge, and may shift differently.", "Another valley lies close to the conduction edge, and may shift differently.", "The valence edge's shift was taken 0.05 Å⁻¹ from it, at the nearest point that the sums' meshes hold, which makes it less sure.", "Some phonons come out imaginary or next to zero from the interpolation, and the imaginary ones are left out.", "A second run, in a wider supercell, could outlast the 20 hours that a run is given here.", "In VASP's runs for the vibrations, the gap between the wave vectors of the ground state's edges is 0.77 eV before any shift.", "The learned potential has no dispersion forces, which layers, chains and molecules need, and that may be why its expansion fails.", "The modes that slide, turn and bend the chains are therefore rough, and so is the slope, which they feed.", "The remaining notes are on the crystal's structure and ground state.", "The crystal lies 14 meV per atom above another structure of this formula, a measured one (COD 9011471) in space group P2_1/c, whose strongest bonds, judged by their lengths, form layers.", "At its size, the gap in r²SCAN+rVV10 is typically 20 to 40% too narrow, by our tests, and can be under half the real one."]}, "run_times": {"this_property": ["Our DFT code, r²SCAN single point (10 atoms, 108 k-points): 14 s on 4 vCPUs (AMD EPYC).", "Our DFT code, r²SCAN DFPT permittivity and Born charges with their ground state (10 atoms, 108 k-points, 450-point k-mesh for the density and further k-points of its own for the field's response): 2.3 min on 16 vCPUs (AMD EPYC).", "The learned potential PET-OMAD, relaxation, and quasi-harmonic phonons in supercells (10-atom unit cell): 1.8 min on 4 vCPUs (AMD EPYC).", "Our DFT code, r²SCAN+rVV10 single point with band energies, 4 runs (10 atoms, 108 k-points): from 11 s (bands at 9 k-points) to 14 s (bands at 10 k-points) on 4 vCPUs (AMD EPYC), summing to 51 s.", "Our DFT code, r²SCAN+rVV10 single point with band energies, 2 runs (10 atoms, 108 k-points): 5 s (bands at 25 k-points) and 8 s (bands at 50 k-points) on 16 vCPUs (AMD EPYC)."]}}